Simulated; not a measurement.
{"formula": "V6Cr5Ge", "space_group": "Immm", "property": "magnetic ground state among collinear orders", "method": {"name": "r²SCAN", "program": "dft", "known_error": "On metals of V to Ni other than oxides and halides in our tests, it told rightly whether a magnet has a net moment or is an antiferromagnet in 82 of 96, made strong magnets' net moments 14% too large on average, and gave moments to 13 of 22 that have no magnetic order. Its competing phases and elements may have used any of our builds. Put on one zero, their energies agreed within 0.13 meV per atom in nine of ten, but about one magnetic run in fifty ended in another state."}, "notes": ["The moments are spins alone, and a site's is that within a sphere whose radius is about 0.4 of its atom's shortest bond.", "A label such as V1 counts that element's sites, in the structure's order.", "Moments that are too large can reverse the polarisation's sign, as they do in iron.", "r²SCAN puts the magnetic metals Cr, Fe and Co too low in energy beside many of their compounds, so one that has been made can seem unstable, most of all where that element is among its competing phases.", "In our tests r²SCAN made most magnetic metals' net moments too large, a few by over half. A weak moment can be several times too large, and even a large one may not be real."], "caution": "Some of these results are doubtful; see the notes after them.", "values": {"magnetic_order": "ferrimagnetic", "kind_of_order_is_decided_in_this_method": true, "net_moment_μB_per_formula_unit": 0.59, "magnetisation_T": 0.045, "site_moments_μB": {"V1": -0.98, "V2": -1.07, "Cr1": 1.3, "Cr2": 1.6, "Cr3": 1.45}, "spin_polarisation_at_fermi_level_percent": -37, "list_of_orders": [{"order": "the ground state's order (spins opposed in all of the Cr1–V1 pairs at 2.51 Å and all of the Cr2–V2 pairs at 2.53 Å)", "energy_meV_per_magnetic_atom": 0}, {"order": "spins opposed in all of the Cr1–V1 pairs at 2.51 Å and 2/3 of the Cr2–V2 pairs at 2.53 Å (0.4 to 0.7 μB on V and 0.8 μB on Cr)", "energy_meV_per_magnetic_atom": 29}, {"order": "no moments", "energy_meV_per_magnetic_atom": 33}]}, "structure": {"cell": {"a": 4.16, "b": 5.934, "c": 12.502}, "sites": [["V", "4g", 0, 0.236, 0], ["V", "8l", 0, 0.2549, 0.3302], ["Cr", "2b", 0, 0.5, 0.5], ["Cr", "4i", 0, 0, 0.1685], ["Cr", "4j", 0.5, 0, 0.339], ["Ge", "2c", 0.5, 0.5, 0]], "relaxed_in": "r²SCAN", "starting_structure": "a calculated one from the Alexandria database"}, "ground_state": {"method": "r²SCAN", "program": "dft", "energy_above_hull_meV_per_atom": 71}, "notes_on_the_results": {"notes": ["By their coarse meshes of k-points, the list's energies can be several meV off.", "The polarisation is averaged over about 0.1 eV, and is negative since it favours the minority spin.", "Spins are opposed in all of the Cr1–V1 pairs at 2.51 Å and in all of the Cr2–V1 pairs at 2.53 Å.", "This is the lowest state found from 92 collinear starts. The list's distances and energies, per V or Cr atom, are from rougher runs with fewer k-points, on the structure relaxed from parallel spins. Some spins of a parallel start turned over by themselves, so there is no relaxed parallel state to compare with."]}}